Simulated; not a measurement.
{"formula": "LaFe2Al9", "space_group": "P6/mmm", "property": "orbital make-up of the electronic states", "method": {"name": "r²SCAN, with Löwdin's projections of the states", "program": "our DFT code", "known_error": "In our tests on 61 crystals, our DFT code and VASP agreed within 0.05 eV on a centre and 1 point on a share nine times in ten, but another choice of orbitals often changes a share by 10 to 60% of itself, and typically moves a centre by 0.1 eV, or by 0.3 for an early metal's d and 0.7 for a metal's p."}, "notes": ["Our DFT code projects the states on free atoms' orbitals, made orthogonal by Löwdin's method, and our own script averages over energy, so counts and shares are approximate.", "A shell's centre is the mean energy of the middle 80% of its filled states, over all its element's atoms, and its marks are the means around their 10% and 90% points. Its count includes its share of the bonds, so a formally empty shell has one too.", "Energies are from the Fermi level, and states are counted down to −12 eV, or −17 for La 5d and Al 3p. A shell may have gaps between its marks, so its centre is a mean and needn't be a level. Weight in a distant band can pull a mark far out, and the centre too.", "Densities of states are of both spins, and are converged to about 5%, except beside narrow peaks and in dips. Those at the Fermi level are averaged over about 0.1 eV, so beside a steep edge they take in its tail.", "The rest of the states lies in shells that aren't named, such as most elements' outer s, or in no orbital, as between the atoms. Most metals' empty p shells aren't projected on, so their neighbours' counts and shares take in part of that weight.", "The d shell of La is wide enough to take in part of the neighbours' states, so its weight in the filled states and at the Fermi level can be too high.", "The f shell of La is empty in the free atom, so its count is mixed in from other states, and its weight in the filled states and at the Fermi level depends much on the projection.", "The remaining notes are on the crystal's structure and ground state.", "r²SCAN puts the magnetic metals Cr, Fe and Co too low in energy beside many of their compounds, so one that has been made can seem unstable, most of all where that element is among its competing phases.", "r²SCAN can give a metal moments that are too large, or that the real one lacks, and can choose the wrong order."], "structure": {"cell": {"a": 7.854, "c": 3.888}, "sites": [["La", "1a", 0, 0, 0], ["Fe", "2c", "1/3", "2/3", 0], ["Al", "3f", 0.5, 0, 0], ["Al", "6m", 0.2137, 0.4274, 0.5]], "relaxed_in": "r²SCAN", "starting_structure": "a calculated one from the Open Quantum Materials Database"}, "values": {"filled_shells": {"La 5d": {"electrons_per_atom": 1.9, "centre_eV": -2.41, "lower_mark_eV": -5.6, "upper_mark_eV": -0.6}, "La 4f": {"electrons_per_atom": 0.2, "centre_eV": -0.97, "lower_mark_eV": -3.0, "upper_mark_eV": -0.2}, "Fe 3d": {"electrons_per_atom": 7.2, "centre_eV": -1.7, "lower_mark_eV": -3.4, "upper_mark_eV": -0.5}, "Al 3p": {"electrons_per_atom": 2.1, "centre_eV": -3.51, "lower_mark_eV": -7.7, "upper_mark_eV": -0.7}}, "states_at_the_fermi_level_per_eV_per_atom": 0.32, "mean_states_per_eV_per_atom_in_ranges_from_the_fermi_level": {"−1.5 to 0 eV": 0.68, "−0.3 to 0 eV": 0.38, "0 to 0.3 eV": 0.3, "0 to 1.5 eV": 0.44}, "shares_at_the_fermi_level_percent": {"Fe 3d": 42, "Al 3p": 38, "La 5d": 10, "La 4f": 2, "the rest": 8}, "states_at_the_fermi_level_per_eV_per_atom_of_its_element": {"La 5d": 0.4, "La 4f": 0.089, "Fe 3d": 0.8, "Al 3p": 0.16}}, "ground_state": {"method": "r²SCAN", "program": "our DFT code", "energy_above_hull_meV_per_atom": 33, "magnetic_order": "antiferromagnetic"}, "notes_on_the_results": {"notes": ["Within 1.5 eV of the Fermi level the density of states, per eV and atom and averaged over about 0.1 eV, is highest (1.05) at −1.35 eV. It stays above half of that from −2.88 to −1.18 eV, which reaches beyond those 1.5 eV. Within 1.5 eV of the Fermi level it is lowest (0.15) at +0.65 eV."]}, "run_times": {"this_property": ["Our DFT code, r²SCAN single point with density of states (24 atoms, 5×5×5 k-mesh, 900-point k-mesh for the density of states, spin-polarised): 57 s on 16 vCPUs (AMD EPYC)."]}}